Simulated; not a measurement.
{"formula": "La2Ti2O7", "space_group": "P2_1", "property": "relaxed structure and ground state", "method": {"name": "vdW-DF-cx", "program": "VASP 6.6.1", "in_general": "The crystal is relaxed with density functional theory in VASP, a plane-wave PAW code, using vdW-DF-cx, a nonlocal van der Waals functional, with spin. DFT starts from a learned potential's guess (PET-MAD or PET-OMat) where that lies near the starting structure, and from the starting structure too where the guess goes far. A few collinear magnetic orders are tried wherever a moment survives, and the relaxation keeps the starting symmetry unless such an order lowers it. All this is at 0 K, for perfectly ordered crystals, without zero-point energy, spin–orbit coupling or a Hubbard U. VASP gives the energies, forces and stresses, and our own optimiser moves the atoms and the cell, with the stress corrected for the finite cutoff."}, "structure": {"cell": {"a": 7.771, "b": 5.525, "c": 12.982, "beta": 98.64}, "sites": [["La", "2a", 0.1474, 0, 0.0827], ["La", "2a", 0.2267, 0.5853, 0.4025], ["La", "2a", 0.2793, 0.092, 0.6154], ["La", "2a", 0.3501, 0.5469, 0.8891], ["Ti", "2a", 0.0316, 0.58, 0.6189], ["Ti", "2a", 0.0775, 0.0535, 0.8231], ["Ti", "2a", 0.4175, 0.5494, 0.1733], ["Ti", "2a", 0.4725, 0.0813, 0.3795], ["O", "2a", 0.0336, 0.3218, 0.5171], ["O", "2a", 0.0293, 0.891, 0.686], ["O", "2a", 0.0863, 0.7908, 0.9095], ["O", "2a", 0.1062, 0.3797, 0.7274], ["O", "2a", 0.1226, 0.2745, 0.9313], ["O", "2a", 0.1741, 0.6316, 0.1958], ["O", "2a", 0.2231, 0.0429, 0.392], ["O", "2a", 0.2733, 0.6554, 0.5931], ["O", "2a", 0.3275, 0.011, 0.809], ["O", "2a", 0.3825, 0.2765, 0.101], ["O", "2a", 0.4036, 0.7649, 0.0599], ["O", "2a", 0.4377, 0.3955, 0.3153], ["O", "2a", 0.4755, 0.3213, 0.5189], ["O", "2a", 0.4916, 0.8856, 0.2695]], "relaxed_in": "vdW-DF-cx", "starting_structure": "a measured one from the Crystallography Open Database", "before_relaxation": {"space_group": "P2_1", "cell": {"a": 7.8, "b": 5.546, "c": 13.011, "beta": 98.6}, "sites": [["La", "2a", 0.1475, 0, 0.0836], ["La", "2a", 0.2259, 0.587, 0.4007], ["La", "2a", 0.2789, 0.0913, 0.6138], ["La", "2a", 0.3502, 0.5387, 0.8909], ["Ti", "2a", 0.032, 0.5783, 0.6191], ["Ti", "2a", 0.078, 0.0467, 0.8228], ["Ti", "2a", 0.4167, 0.5438, 0.1737], ["Ti", "2a", 0.4729, 0.0815, 0.38], ["O", "2a", 0.03, 0.3173, 0.516], ["O", "2a", 0.033, 0.8813, 0.687], ["O", "2a", 0.089, 0.7873, 0.909], ["O", "2a", 0.098, 0.3723, 0.726], ["O", "2a", 0.121, 0.2633, 0.932], ["O", "2a", 0.175, 0.6203, 0.2], ["O", "2a", 0.224, 0.0423, 0.391], ["O", "2a", 0.275, 0.6433, 0.59], ["O", "2a", 0.327, 0.0183, 0.812], ["O", "2a", 0.387, 0.2723, 0.102], ["O", "2a", 0.401, 0.7523, 0.06], ["O", "2a", 0.441, 0.3863, 0.311], ["O", "2a", 0.479, 0.3153, 0.52], ["O", "2a", 0.483, 0.8783, 0.271]]}}, "values": {"volume_Å3_per_atom": 12.52, "density_g_per_cm3": 5.85, "formation_energy_eV_per_atom": -3.498, "band_gap_eV": 2.85, "least_direct_gap_eV": 2.88, "magnetic_order": "none"}, "measured": ["Measured at an unlisted temperature: a = 7.800 Å, b = 5.546 Å, c = 13.011 Å and β = 98.60° (Gasperin, Acta Crystallographica B, 1975; COD 1001022). The relaxed volume is 1.0% smaller. In the measured cell, the relaxed fractional coordinates put every atom within 0.08 Å of its measured place."], "notes_on_the_results": {"notes": ["Relaxed La₂Ti₂O₇: space group P2_1, 44 atoms in the primitive cell, 12.52 Å³ per atom, 5.85 g/cm³", "Neighbours: La1 has 7 O at 2.37 to 2.51 Å. La2 has 10 O at 2.37 to 3.00 Å [2 more O at 3.30 to 3.32 Å]. La3 has 9 O at 2.43 to 2.88 Å [3 more O at 3.13 to 3.15 Å]. La4 has 10 O (8 at 2.42 to 2.77 and 2 at 3.11 to 3.13 Å). Ti1 and Ti2 have 6 O at 1.82 to 2.22 Å [TiO₆ octahedron, uneven bonds, angles 79 to 102°]. Ti3 and Ti4 have 6 O (5 at 1.78 to 2.01 and 1 at 2.24 to 2.26 Å) [TiO₆ octahedron, uneven bonds, angles 78 to 103°]. O1 and O13 have 2 Ti (1 at 1.95 and 1 at 2.21 to 2.24 Å) and 3 La at 2.46 to 2.74 Å. O2, O6, O8, O9 and O12 have 2 Ti at 1.93 to 2.01 Å (140 to 162° apart) and 2 La at 2.37 to 2.76 Å. O3, O5 and O11 have 1 Ti at 1.83 to 1.88 Å and 3 La at 2.42 to 2.51 Å. O4 and O14 have 2 Ti (1 at 1.81 to 1.82 and 1 at 2.22 to 2.26 Å) (152° apart) and 2 La at 2.65 to 2.77 Å. O7 has 2 Ti at 1.97 and 1.98 Å (165° apart) and 3 La (1 at 2.53, 1 at 2.88 and 1 at 3.00 Å). O10 has 1 Ti at 1.78 Å and 3 La (1 at 2.37, 1 at 2.42 and 1 at 3.11 Å). The shortest La–Ti distance is 3.32 Å, Ti–Ti 3.70 Å and La–La 3.86 Å.", "Formation energy: −3.498 eV per atom, from double hcp La (space group P6_3/mmc), ω-Ti (space group P6/mmm; vdW-DF-cx puts this form 14 meV per atom lower than hcp Ti) and O₂ molecules.", "Magnetism: no moments survive from a start with parallel spins.", "Band gap (vdW-DF-cx): 2.85 eV, indirect, from a point near k = (0, 0.17, 0) to Γ. At their nearest, the two edges' k-points lie 0.19 Å⁻¹ apart. The least direct gap is 2.88 eV, at Γ. Here k is in the reciprocal axes of the conventional cell."]}, "run_times": {"this_calculation": ["The learned potential PET-MAD, first guess at the structure, which DFT may not use (44 atoms): 22 s on 4 vCPUs (AMD EPYC).", "VASP, vdW-DF-cx single point, 2 runs (44 atoms): 13 min (12 k-points, spin-polarised, light settings) and 70 min (48 k-points) on 32 vCPUs.", "The learned potential PET-OMat, finite-difference Hessian to precondition DFT's relaxation (44 atoms): 33 s on 4 vCPUs (AMD EPYC).", "VASP, vdW-DF-cx relaxation (44 atoms, 12 k-points, 6 steps): 94 min on 32 vCPUs (AMD EPYC).", "VASP, vdW-DF-cx single point with band energies (44 atoms, 18 k-points, bands at 87 k-points): 3.5 h on 32 vCPUs (Intel Xeon).", "Together these used 207 vCPU-hours."]}}